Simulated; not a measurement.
{"formula": "SnNb(PO4)2", "space_group": "C2/m", "property": "magnetic ground state among collinear orders", "method": {"name": "r²SCAN", "program": "dft", "known_error": "On insulators without a U in our tests, it told rightly whether a magnet has a net moment or is an antiferromagnet in 124 of 135, missed measured ordered moments by 0.4 μB on average, and gave an order to 9 of 22 that really have none. Its competing phases and elements may have used any of our builds. Put on one zero, their energies agreed within 0.13 meV per atom in nine of ten, but about one magnetic run in fifty ended in another state."}, "notes": ["The moments are spins alone, and a site's is that within a sphere whose radius is about 0.4 of its atom's shortest bond. That holds only a third to three quarters of a 4d or 5d ion's spin.", "The values with spin–orbit coupling rest on a further run, with no atom moved and the spins started along c. All the others leave it out."], "caution": "Some of these results are doubtful; see the notes after them.", "values": {"magnetic_order": "antiferromagnetic", "kind_of_order_is_decided_in_this_method": true, "net_moment_μB_per_formula_unit": 0.0, "site_moments_μB": {"Nb": [0.45, -0.45]}, "with_spin_orbit": {"sizes_of_spin_moments_μB": {"Nb": 0.45}}, "without_it_on_the_same_k_points": {"sizes_of_spin_moments_μB": {"Nb": 0.46}}, "list_of_orders": [{"order": "the ground state's order (spins opposed in half of the Nb–Nb pairs at 4.90 Å and all at 7.51 Å)", "energy_meV_per_magnetic_atom": -11.1}, {"order": "spins opposed in half of the Nb–Nb pairs at 4.90 Å and none at 7.51 Å", "energy_meV_per_magnetic_atom": -9.1}, {"order": "spins opposed in none of the Nb–Nb pairs at 4.90 Å and all at 7.51 Å", "energy_meV_per_magnetic_atom": -2.2}, {"order": "spins opposed in all of the Nb–Nb pairs at 4.90 Å and all at 7.51 Å", "energy_meV_per_magnetic_atom": -2.0}, {"order": "parallel spins", "energy_meV_per_magnetic_atom": 0}]}, "structure": {"cell": {"a": 8.227, "b": 5.318, "c": 7.511, "beta": 92.32}, "sites": [["Sn", "2a", 0, 0, 0], ["Nb", "2c", 0, 0, 0.5], ["P", "4i", 0.3596, 0, 0.7271], ["O", "4i", 0.2317, 0, 0.5692], ["O", "4i", 0.2869, 0, 0.9075], ["O", "8j", 0.0358, 0.2601, 0.2956]], "relaxed_in": "r²SCAN", "starting_structure": "a calculated one from the Alexandria database"}, "ground_state": {"method": "r²SCAN", "program": "dft", "energy_above_hull_meV_per_atom": 83}, "notes_on_the_results": {"notes": ["By their coarse meshes of k-points, the list's energies can be several meV off.", "Spins are opposed in half of the Nb–Nb pairs at 4.90 Å and in all at 5.32 Å. The spins form alternating (1 1 −1) layers, 3.9 Å apart.", "This is the lowest state found from seven collinear starts. The list's distances and energies, per Nb, are from rougher runs with fewer k-points, on the structure relaxed from parallel spins. With the full k-points, and relaxed only where that promised a gain, this state lies 11.1 meV per Nb below parallel spins. Relaxing this order promised next to no gain, so its structure is the one to which the parallel start relaxed. The list leaves out further states, from +0.3 up.", "Without a U, the gap in r²SCAN of a compound with moments on an open d shell can be several times too narrow."]}}